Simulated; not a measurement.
{"formula": "CaLa3Pd8", "space_group": "R3m", "property": "relaxed structure and formation energy", "method": {"name": "r²SCAN", "program": "dft", "known_error": "On alloys and other crystals with few anions or none in our tests, it missed measured formation enthalpies by 0.05 eV per atom and volumes by 1.5% on average. Its competing phases and elements may have used any of our builds. Put on one zero, their energies agreed within 0.13 meV per atom in nine of ten, but about one magnetic run in fifty ended in another state."}, "notes": ["A learned potential took the relaxation's first steps, and DFT finished it. No distortion of lower symmetry was looked for, except any that an order of spins or orbitals brings, so the crystal may be unstable against one.", "The hull is built from a list of measured and predicted phases of these elements, in the same method. Most of those were relaxed by a learned potential and then loosely by DFT, which in a few left the potential's cell as it was.", "In our tests the cohesive energies of 22 transition metals missed by 0.4 eV per atom on average, and a compound carries its elements' errors in proportion.", "The states at the Fermi level are averaged over about 0.1 eV.", "A label such as La1 counts that element's sites, in the structure's order.", "The formation energy is relative to fcc Ca, double hcp La and fcc Pd (ferromagnetic in r²SCAN, unlike the real metal; the moments lower that metal by about 10 meV per Pd atom).", "Our list of phases has no other structure of this formula, so none was compared."], "values": {"formation_energy_eV_per_atom": -0.798, "energy_above_hull_meV_per_atom": 25, "cohesive_energy_eV_per_atom": 4.69, "band_gap_eV": 0.0, "states_at_fermi_level_per_eV_per_atom": 0.45, "unenhanced_sommerfeld_coefficient_mJ_per_K2_per_mol_of_atoms": 1.05, "density_g_per_cm3": 9.19, "volume_Å3_per_atom": 19.7, "magnetic_order": "none", "dimensions_of_bonding": 3, "is_polar": true, "nearest_neighbours_Å": {"Pd–Pd": 2.74, "La–Pd": 3.16, "Ca–Pd": 3.19}, "neighbours": {"Ca": "12 Pd (3 at 3.19, 3 at 3.22 and 6 at 3.25 Å) and 4 La at 3.34 Å", "La1": "12 Pd (6 at 3.19, 3 at 3.24 and 3 at 3.30 Å), 1 Ca at 3.34 Å and 3 La at 3.41 Å", "La2": "12 Pd (6 at 3.22, 3 at 3.23 and 3 at 3.26 Å) and 4 La (3 at 3.41 and 1 at 3.42 Å)", "La3": "12 Pd (3 at 3.16, 3 at 3.22 and 6 at 3.27 Å), 3 Ca at 3.34 Å and 1 La at 3.42 Å", "Pd1": "6 Pd (3 at 2.74 and 3 at 2.76 Å), 3 La at 3.22 Å and 3 Ca at 3.22 Å [icosahedron]", "Pd2": "6 Pd at 2.76 Å and 6 La (3 at 3.23 and 3 at 3.24 Å) [icosahedron]", "Pd3": "6 Pd (1 at 2.74, 2 at 2.75 and 3 at 2.76 Å), 4 La (1 at 3.16, 2 at 3.19 and 1 at 3.26 Å) and 2 Ca at 3.25 Å [icosahedron]", "Pd4": "6 Pd (4 at 2.75 and 2 at 2.76 Å), 1 Ca at 3.19 Å and 5 La (2 at 3.22, 2 at 3.27 and 1 at 3.30 Å) [icosahedron]"}, "lowest_mixture_of_other_formulas": [{"formula": "La3Pd5", "space_group": "Fdd2", "share_of_atoms": 0.5, "formation_energy_eV_per_atom": -0.879, "structure_is_by_analogy": true}, {"formula": "LaPd3", "space_group": "Pm-3m", "share_of_atoms": 0.25, "formation_energy_eV_per_atom": -0.82, "structure_is_from": "the Materials Project"}, {"formula": "CaPd2", "space_group": "Fd-3m", "share_of_atoms": 0.25, "formation_energy_eV_per_atom": -0.716, "structure_is_from": "the Materials Project"}], "energy_above_that_mixture_meV_per_atom": 25}, "structure": {"cell": {"a": 5.508, "c": 27}, "sites": [["Ca", "3a", 0, 0, 0], ["La", "3a", 0, 0, 0.1236], ["La", "3a", 0, 0, 0.5024], ["La", "3a", 0, 0, 0.6292], ["Pd", "3a", 0, 0, 0.3142], ["Pd", "3a", 0, 0, 0.8138], ["Pd", "9b", 0.1662, 0.8338, 0.397], ["Pd", "9b", 0.1666, 0.8334, 0.8974]], "relaxed_in": "r²SCAN", "before_relaxation": {"source": "a calculated one from the Alexandria database", "space_group": "R3m", "cell": {"a": 5.547, "c": 27.167}, "sites": [["Ca", "3a", 0, 0, 0], ["La", "3a", 0, 0, 0.1236], ["La", "3a", 0, 0, 0.5023], ["La", "3a", 0, 0, 0.6292], ["Pd", "3a", 0, 0, 0.3142], ["Pd", "3a", 0, 0, 0.8139], ["Pd", "9b", 0.1662, 0.8338, 0.3972], ["Pd", "9b", 0.1667, 0.8333, 0.8972]]}}, "notes_on_the_results": {"notes": ["The relaxed crystal is itself among the listed phases, one from Alexandria.", "No lower state came from starting with parallel or opposed spins."]}, "run_times": {"relaxation_and_ground_state": ["The learned potential PET-MAD, first guess at the structure, which DFT may not use (12 atoms): 17 s on 4 vCPUs (AMD EPYC).", "r²SCAN single point, 9 runs (12 atoms): from 16 s (32 k-points, spin-polarised) to 42 s (196 k-points, spin-polarised, light settings) on 4 vCPUs, summing to 4.6 min.", "r²SCAN single point, 2 runs (24 atoms, 98 k-points, spin-polarised, light settings): 18 to 23 s each on 16 vCPUs (AMD EPYC).", "r²SCAN relaxation (12 atoms, 196 k-points, 5 steps): 12 s on 16 vCPUs (AMD EPYC).", "r²SCAN single point with band energies (12 atoms, 196 k-points, bands at 98 k-points): 15 s on 16 vCPUs (AMD EPYC).", "Together these used 38 vCPU-minutes."]}}